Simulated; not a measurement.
{"formula": "Sn3O4", "space_group": "P4_2/mbc", "property": "point defect", "of": {"defect": "O vacancy", "site": ["O", "8g", 0.3314, 0.8314, 0.25]}, "method": {"name": "r²SCAN supercell at one k-point, searched from several starting structures in PBEsol, corrected for its size, and set against HSE06's band edges", "program": "VASP 6.6.1, with our DFT code for the band edges and the permittivity, and pydefect 0.10.1 for the correction", "known_error": "Seven anion vacancies' levels were 0.6 eV from measured ones on average; formation energies were 0.5 eV off for Schottky and Frenkel pairs, nearly all in halides, and a like calculation of neutral oxygen vacancies was 0.8 eV off."}, "notes": ["O₂ is taken as no richer than at 1000 K and 1 bar, and all else is at 0 K.", "The remaining notes are on the crystal's structure and ground state.", "The gap in r²SCAN is typically 20 to 30% too narrow, by our tests."], "caution": "Some of these results are doubtful; see the notes after them.", "values": {"host_band_gap_eV": 2.36, "stable_charges": [2, 1, 0, -1, -2], "transition_levels": [{"charges": "+2/+1", "above_valence_band_eV": 0.53, "below_conduction_band_eV": 1.82}, {"charges": "+1/0", "above_valence_band_eV": 0.67, "below_conduction_band_eV": 1.68}, {"charges": "0/-1", "above_valence_band_eV": 1.99, "below_conduction_band_eV": 0.37}, {"charges": "-1/-2", "above_valence_band_eV": 2.26, "below_conduction_band_eV": 0.1}], "formation_energy_with_fermi_level_at_valence_band_top_eV": {"+2": 0.17, "+1": 0.7, "0": 1.37, "-1": 3.36, "-2": 5.62}, "formation_energy_with_fermi_level_in_mid_gap_eV": 1.37, "growth_for_these_energies": {"favours_the_defect": "most", "chemical_potentials_from_elements_at_0_K_eV": {"O": -2.8}, "in_equilibrium_with": ["the phases into which the crystal would decompose, in its place", "elemental Sn", "solid SnO₂ from the Materials Project"]}, "unpaired_electrons": {"+2": 0, "+1": 1, "0": 0, "-1": 1, "-2": 0}, "capture_of_a_carrier": {"charge_before": 1, "captures": "electron", "zero_phonon_line_eV": 1.69, "relaxation_energy_eV": 0.79, "mean_phonon_energy_meV": 35, "huang_rhys_factor": 23.0, "classical_barrier_to_nonradiative_capture_eV": 0.25, "emission_peak_if_radiative_eV": 0.89, "emission_width_at_300_K_eV": 0.51}}, "structure": {"cell": {"a": 8.679, "c": 6.221}, "sites": [["Sn", "4d", 0, 0.5, 0.25], ["Sn", "8h", 0.1482, 0.1657, 0], ["O", "8g", 0.3314, 0.8314, 0.25], ["O", "8h", 0.1002, 0.6245, 0]], "relaxed_in": "r²SCAN", "starting_structure": "a guess, made by putting other elements into another crystal's structure, and relaxing or resizing it with learned potentials"}, "ground_state": {"method": "r²SCAN", "program": "our DFT code", "energy_above_hull_meV_per_atom": 38, "magnetic_order": "none"}, "notes_on_the_results": {"notes": ["Charges from +2 to −2 were calculated, in a supercell of 56 atoms whose images lie 10.7 Å apart. There, at one mean-value k-point, away from Γ, VASP relaxed 17 defect structures with PBEsol, and then, with r²SCAN, the best at each charge that the defect held. A relaxation stops, often at its first step in the second functional, once it is predicted to gain under 4 meV more in the first or 8 meV in the second, and that gain is counted. One that runs out of steps may have up to 50 meV left. The size correction (after Kumagai and Oba) uses a static permittivity of 11.0 to 14.0 by axis. Of three sites it is on the one that is lowest at a charge of 0, by 0.04 and 0.06 eV in PBEsol. Its other charges were started only there, and on another site its levels may differ.", "Aligned by the mean electrostatic potential, HSE06's valence-band top lies 0.31 eV below r²SCAN's, and its conduction-band bottom 0.21 eV above r²SCAN's, whose gap is 1.84 eV with the supercell's settings. These values leave out spin–orbit coupling, which hardly changes the ground state's gap. Unless it is said below, a deep level stays put while those edges move, so its depth changes by that edge's shift.", "At a charge of 0, its 3 nearest Sn (at first 2.07 to 2.13 Å away) move about 0.15 Å inwards. At a charge of −1, with one unpaired electron and 45% of the atoms' spin on two Sn, its 3 nearest Sn (at first 2.07 to 2.13 Å away) move by up to 0.4 Å inwards. At a charge of +1, with one unpaired electron and 51% of the atoms' spin on three Sn, its 3 nearest Sn (at first 2.07 to 2.13 Å away) move by up to 0.1 Å outwards and 0.2 Å inwards. At a charge of +2, its 3 nearest Sn (at first 2.07 to 2.13 Å away) move by up to 0.3 Å outwards and 0.2 Å inwards. At a charge of −2, its 3 nearest Sn (at first 2.07 to 2.13 Å away) move by up to 0.2 Å outwards and 0.7 Å inwards, and two Sn have formed a bond of 3.27 Å.", "These energies put the crystal 38 meV per atom above its competing phases of other formulas, so it is taken as level with them, which narrows the chemical potentials' range or fixes them.", "At a charge of +1 the defect can capture an electron from the conduction-band bottom, which frees 1.69 eV. The atoms then move, by 5.3 amu^½ Å in mass-weighted distance, and give 0.79 eV to phonons, so the emission peaks at 0.89 eV. Of that relaxation, 0.22 eV is the correction for the cell's size, mostly for the ions' polarisation beyond it. The motion and its forces are only those within the cell. By the forces that set off that motion, the phonons' mean energy is 35 meV, and so the Huang–Rhys factor is 23. That makes the band 0.39 eV wide at half its height in the cold, and 0.51 eV at 300 K. The two states' parabolas cross 0.25 eV up, which is the classical barrier to capture without light. Any error in HSE06's gap passes into these energies. Stiff modes rule the phonons' mean energy, so the Huang–Rhys factor is a lower bound. In our tests in GaN, this method's emission peaks were 0.15 to 0.9 eV too low.", "That near the conduction-band bottom, and at so high a charge, (−1/−2) may not lie in the gap at all, given the error of the correction for the cell's size.", "The level (−1/−2) lies inside r²SCAN's own conduction band, and would leave the gap if it moved with that edge to HSE06's. The charge +1 is stable by only 0.07 eV, which is within this method's error, so it may not be stable at all.", "The remaining notes are on the crystal's structure and ground state.", "The crystal's relaxation began in space group Pbam with 28 atoms in the primitive cell, and ended within 0.03 Å of the higher symmetry of space group P4_2/mbc."]}, "run_times": {"this_property": ["Our DFT code, r²SCAN single point (28 atoms, 24 k-points): 21 s on 4 vCPUs (Intel Xeon).", "Our DFT code, r²SCAN single point (28 atoms, 72 k-points): 9 s on 16 vCPUs (Intel Xeon).", "Our DFT code, HSE06 single point with band energies (28 atoms, 36 k-points, bands at 1 k-point): 83 s on 32 vCPUs (Intel Xeon).", "Our DFT code, r²SCAN single point with band energies (28 atoms, 54 k-points, bands at 4 k-points): 8 s on 16 vCPUs (Intel Xeon).", "Our DFT code, r²SCAN DFPT Γ-point phonons, permittivity and Born charges with their ground state (28 atoms, 45 k-points, further k-points of its own for the field's response): 3.1 min on 16 vCPUs (Intel Xeon).", "pydefect, finite-size charge corrections, 17 runs: 2 to 3 s each on 4 vCPUs (Intel Xeon), summing to 35 s.", "Its runs, timed or not, include those on the perfect crystal, and any on an element, but not those behind its hull of competing phases."]}}